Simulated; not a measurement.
{"formula": "(H3O)SO3F", "space_group": "Pnma", "property": "band gap under pressure", "method": {"name": "r²SCAN+rVV10, from cells of slightly less and more volume with the shape and atoms relaxed, at 0 K", "program": "dft", "known_error": "In our tests of r²SCAN on nine mostly stiff crystals without moments, the gap's dE/d ln V was on average 1.0 eV from the measured one and its dE/dP 7 meV per GPa, though a soft crystal's error per GPa can be many times that."}, "notes": ["Its molecules, chains or layers are only weakly bound to one another, so the modulus, and any slope per GPa, is rough.", "The remaining notes are on the crystal's structure and ground state.", "In a crystal of molecules, the gap in r²SCAN+rVV10 was typically 35 to 45% narrower than by G₀W₀ in our tests."], "caution": "Some of these results are doubtful; see the notes after them.", "values": {"gap_slope_with_pressure_meV_per_GPa": 96.2, "gap_slope_with_log_volume_eV": -1.55, "least_direct_gap_slope_with_log_volume_eV": -1.61, "hydrostatic_bulk_modulus_GPa": 16.1}, "structure": {"cell": {"a": 7.726, "b": 6.338, "c": 7.181}, "sites": [["H", "4c", 0.2322, 0.25, 0.0813], ["H", "8d", 0.0728, 0.1198, 0.1848], ["S", "4c", 0.0464, 0.25, 0.6919], ["O", "4c", 0.1489, 0.25, 0.1853], ["O", "4c", 0.4153, 0.25, 0.9498], ["O", "8d", 0.0606, 0.0594, 0.8024], ["F", "4c", 0.2214, 0.25, 0.5781]], "relaxed_in": "r²SCAN+rVV10", "starting_structure": "a calculated one from the Materials Project"}, "ground_state": {"method": "r²SCAN+rVV10", "program": "dft", "energy_above_hull_meV_per_atom": 0, "band_gap_eV": 6.42, "magnetic_order": "none"}, "notes_on_the_results": {"notes": ["With 2% less and more volume (steps of 0.02 in ln V), and the shape and atoms relaxed, the pressure changes by +0.35 and −0.29 GPa, which is a bulk modulus of 16.1 GPa. Each 1% of volume changes a by 0.43%, b by 0.17% and c by 0.41%.", "The r²SCAN+rVV10 gap changes by +32 meV when squeezed and by −30 meV when stretched, so dE/d ln V is −1.55 eV and dE/dP is 96.2 meV per GPa.", "The least direct gap changes by +33 meV when squeezed and by −31 meV when stretched, so its dE/d ln V is −1.61 eV and its dE/dP is 99.6 meV per GPa.", "Its elastic constants didn't settle whether the structure is mechanically stable, and these results are for it with its symmetry kept."]}, "run_times": {"this_property": ["r²SCAN+rVV10 relaxation in a fixed cell, 8 runs (36 atoms, 120 k-points): from 14 s (1 step) to 45 s (6 steps) on 16 vCPUs, summing to 3.7 min.", "r²SCAN+rVV10 single point with band energies, 3 runs (36 atoms, 36 k-points, bands at 47 k-points): 7 to 18 s each on 16 vCPUs, summing to 39 s.", "Together these used 69 vCPU-minutes."]}}